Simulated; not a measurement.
{"formula": "Ca6Bi2P", "space_group": "P2_1/c", "property": "Bader charges", "method": {"name": "r²SCAN+rVV10, with Bader's analysis of the density", "program": "our DFT code", "known_error": "In our tests on over 100 crystals, our DFT code's and VASP's mean charges of an element differed by 0.01 e in the median, and by about 0.3 e at most, in perchlorates, where our DFT code's match a calculation with all the electrons."}, "notes": ["A Bader charge is not an oxidation state: in a salt it's usually smaller, and in an alloy it also counts how the atoms share the space.", "Our own script averages the atoms' charges, and gives any maximum of the density on a bond between two like atoms of a non-metal or metalloid to those atoms.", "Electrons between the atoms, as in an electride, count as an atom's unless the density has a maximum there.", "The values leave out spin–orbit coupling."], "caution": "Some of these results are doubtful; see the notes after them.", "values": {"mean_charges_e": {"Ca": null, "Bi": -2.23, "P": -2.15}, "mean_basin_volumes_Å3": {"Ca": 19.0, "Bi": 63.2, "P": 40.0}, "electrons_outside_the_atoms_per_formula_unit": null}, "structure": {"cell": {"a": 7.128, "b": 8.184, "c": 12.442, "beta": 124.35}, "sites": [["Ca", "4e", 0.1603, 0.0286, 0.2596], ["Ca", "4e", 0.2235, 0.6977, 0.0454], ["Ca", "4e", 0.378, 0.1796, 0.0555], ["Bi", "4e", 0.2829, 0.0938, 0.7446], ["P", "2a", 0, 0, 0]], "relaxed_in": "r²SCAN+rVV10", "starting_structure": "a calculated one from the Alexandria database"}, "ground_state": {"method": "r²SCAN+rVV10", "program": "our DFT code", "energy_above_hull_meV_per_atom": 93, "magnetic_order": "ferromagnetic", "kind_of_order_is_decided_in_this_method": false}, "notes_on_the_results": {"notes": ["The density has maxima away from the nuclei, whose 0.98 electrons per formula unit belong to no atom.", "Some are so faint that a small change of the density could remove them. Ca has +1.26 e with them and about +1.10 without, so its charge is not settled.", "The basins leave out 6% of the cell, where the density is under 0.001 electrons per bohr³ or belongs to no atom.", "The remaining notes are on the crystal's structure and ground state.", "The magnetic order is undecided, since a rougher run with opposed spins, which are slight within the atomic spheres, ended near or below parallel spins and wasn't followed up. DFT often gives a metal weak moments that the real one lacks, so this one's may not be real.", "The ground state's bands, in r²SCAN+rVV10, touch or overlap only slightly, and that functional can close a real gap."]}, "run_times": {"this_property": ["Our DFT code, r²SCAN+rVV10 single point with Bader charges (18 atoms, 144 k-points, spin-polarised): 2.1 min on 16 vCPUs (Intel Xeon)."]}}